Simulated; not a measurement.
{"formula": "InAlTe3", "space_group": "Cc", "property": "lattice thermal conductivity", "of": {"temperature_K": 600}, "method": {"name": "the phonons' Boltzmann equation with three-phonon, four-phonon and isotope scattering, and wave-like tunnelling between branches, on forces from r²SCAN+rVV10", "program": "The DFT code, phono3py 4.13 and FourPhonon 1.3, with our own scripts for the force constants", "known_error": "In our test of r²SCAN near 300 K on 44 crystals that are bonded in three dimensions, it lay typically 13% above single crystals' measured values and 50% above polycrystals', and one in ten was off by a factor of 2."}, "notes": ["In and Al are ordered here on sites with like surroundings, over which a real sample may mix them at random. The conductivity is the ordered model's. Scattering by disorder is left out, so the disordered alloy's may be several times lower, above all where it mixes unlike masses.", "The conductivity is a mean over directions, for the perfect lattice as it is at 0 K, whether or not that survives to this temperature.", "The force constants were fitted to the forces in 142 randomly displaced supercells, with Born charges found by perturbation theory with r²SCAN.", "The strongest bonds set the cubic forces' share, which says little of a loosely held atom.", "The carriers' medians are weighted by the heat that each mode carries, and that of the free path needn't be the product of the other two. These medians follow whichever modes still carry the heat, so more scattering can raise them.", "Branches are counted from the lowest at each wavevector.", "The phonons' mesh has 990 wavevectors, and a listed mode's share of the heat is that of all its equivalent wavevectors together. The modes nearest Γ also stand for the longer waves that the mesh misses, so their shares, and those of the lowest frequencies, depend on the mesh. The four-phonon rates are sampled at random, so the lifetime and share of a mode that is scattered mostly that way can be far off.", "Tunnelling between branches is in the conductivity, and is left out of the shares of the heat and of the medians.", "An element's sites are numbered in the order in which the structure lists them.", "Wavevectors q are in the reciprocal axes of the conventional cell.", "The values leave out spin–orbit coupling.", "The remaining notes are on the crystal's structure and ground state.", "The gap in r²SCAN+rVV10 is typically 20 to 30% too narrow, by our tests.", "With spin–orbit coupling a gap in r²SCAN+rVV10 is usually too narrow, so it needn't be nearer the real one than the gap without."], "values": {"conductivity_W_per_m_K": 1.1, "conductivity_by_axis_W_per_m_K": {"a": 1.2, "b": 0.88, "c": 1.3}, "principal_conductivities_W_per_m_K": [0.88, 1.1, 1.4], "isotopically_pure_conductivity_W_per_m_K": 1.1, "conductivity_in_100_nm_grains_W_per_m_K": 0.82, "conductivity_by_axis_within_one_100_nm_grain_W_per_m_K": {"a": 0.87, "b": 0.64, "c": 1.0}, "frequency_below_which_heat_is_carried_in_100_nm_grains_cm-1": {"50%": 29, "90%": 62}, "percent_of_heat_by_the_lowest_three_branches_in_100_nm_grains": 79, "lattice_thermal_diffusivity_mm2_per_s": 0.93, "isochoric_heat_capacity_MJ_per_m3_K": 1.2, "heat_carriers": {"median_free_path_nm": 31, "median_speed_km_per_s": 1.6, "median_lifetime_ps": 18, "percent_of_heat_capacity_that_carries_half_the_heat": 0.9}, "frequency_below_which_heat_is_carried_cm-1": {"50%": 25, "90%": 52}, "percent_of_heat_by_frequency_cm-1": {"0 to 10": 5, "10 to 20": 26, "20 to 30": 30, "30 to 40": 22, "40 to 50": 5, "50 to 60": 3, "60 to 70": 2, "70 to 80": 1, "over 80": 4}, "percent_of_heat_by_branch": {"1": 34, "2": 28, "3": 22, "4": 2, "5": 2, "6": 1, "7 to 30": 10}, "modes_that_carry_the_most_heat": [{"branch": 1, "at": "q = (0, 1/5, 1/11)", "equivalent_wavevectors": 4, "frequency_cm-1": 11, "speed_km_per_s": 2.1, "lifetime_ps": 70, "percent_of_heat": 2.3}, {"branch": 3, "at": "q = (1/9, 1/5, 0)", "equivalent_wavevectors": 4, "frequency_cm-1": 22, "speed_km_per_s": 2.9, "lifetime_ps": 27, "percent_of_heat": 1.7}, {"branch": 1, "at": "q = (1/9, 0, 0)", "equivalent_wavevectors": 2, "frequency_cm-1": 8, "speed_km_per_s": 1.6, "lifetime_ps": 140, "percent_of_heat": 1.6}, {"branch": 2, "at": "q = (0, 1/5, 1/11)", "equivalent_wavevectors": 4, "frequency_cm-1": 13, "speed_km_per_s": 2.0, "lifetime_ps": 54, "percent_of_heat": 1.5}, {"branch": 3, "at": "q = (1/9, 0, 0)", "equivalent_wavevectors": 2, "frequency_cm-1": 17, "speed_km_per_s": 3.2, "lifetime_ps": 32, "percent_of_heat": 1.5}, {"branch": 3, "at": "q = (0, 1/5, 1/11)", "equivalent_wavevectors": 4, "frequency_cm-1": 20, "speed_km_per_s": 3.0, "lifetime_ps": 22, "percent_of_heat": 1.5}, {"branch": 1, "at": "q = (0, 0, 1/11)", "equivalent_wavevectors": 2, "frequency_cm-1": 6, "speed_km_per_s": 1.6, "lifetime_ps": 160, "percent_of_heat": 1.4}, {"branch": 3, "at": "q = (0, 0, 1/11)", "equivalent_wavevectors": 2, "frequency_cm-1": 15, "speed_km_per_s": 3.5, "lifetime_ps": 32, "percent_of_heat": 1.4}], "heat_capacity_weighted_anharmonic_linewidth_percent_of_frequency": 2.8, "that_linewidth_without_four_phonon_scattering_percent": 1.6, "cubic_forces_at_classical_thermal_displacements_percent_of_harmonic": 27, "four_phonon_percent_of_heat_carrying_phonons_scattering": 18, "tunnelling_percent_of_conductivity": 6}, "structure": {"cell": {"a": 7.405, "b": 13.027, "c": 7.349, "beta": 106.73}, "sites": [["In", "4a", 0, 0.2481, 0], ["Al", "4a", 0.0296, 0.4167, 0.5079], ["Te", "4a", 0.3629, 0.0712, 0.6335], ["Te", "4a", 0.3873, 0.4259, 0.6466], ["Te", "4a", 0.4001, 0.2603, 0.0996]], "relaxed_in": "r²SCAN+rVV10", "starting_structure": "a calculated one, made by putting other elements into a structure from the Materials Project or the Crystallography Open Database and relaxing it with the learned potential PET-OMat"}, "ground_state": {"method": "r²SCAN+rVV10", "program": "dft", "energy_above_hull_meV_per_atom": 0, "magnetic_order": "none"}, "notes_on_the_results": {"notes": ["The direction of the lowest principal value lies along b.", "The conductivity would be 26% higher without four-phonon scattering, and unchanged in the relaxation-time approximation.", "Our own correction for the longest sound waves, which phono3py's mesh samples poorly, gives 11% of the conductivity.", "The grains' walls are taken to scatter every phonon. The conductivity in grains includes 0.07 W/(m K) of tunnelling, which was calculated again with the walls' scattering added to the modes' widths. The values by axis within one grain include tunnelling.", "Tunnelling isn't calculated again for the mean values without four-phonon scattering and with one isotope of each element, but is held at 0.07 W/(m K).", "By the fitted force constants, the lowest optical mode at Γ is 38 cm⁻¹, moving the atoms mostly along a, with 69% of its kinetic energy on Te (32% on Te2 and 19% on Te3) and 28% on In; and the lowest mode of the waves that double the cell, at q = (0, 0, 1/2), is 27 cm⁻¹, moving the atoms mostly along a, with 72% of its kinetic energy on Te (26% on Te2 and 25% on Te1) and 23% on In. Under 40 cm⁻¹ the fit can be off by tens of cm⁻¹, and can hide a weak instability. A mode can be low because its atoms are heavy, so these shares needn't show which atom is held most loosely.", "A separate calculation of its harmonic spectrum, by frozen waves, found no imaginary mode at its own wavevectors."]}, "run_times": {"this_property": ["Drawing of randomly displaced supercells: 2 s on 4 vCPUs (AMD EPYC).", "r²SCAN+rVV10 single point, 146 runs: from 8 s (30 atoms, 6 k-points) to 31 s (50 atoms, 12 k-points) on 16 vCPUs (AMD EPYC), summing to 35 min.", "r²SCAN DFPT permittivity and Born charges with their ground state (10 atoms, 45 k-points, 5×5×5 k-mesh for the density and further k-points of its own for the field's response): 5.2 min on 4 vCPUs (Intel Xeon 6975P-C).", "phono3py and FourPhonon, phonon Boltzmann transport with three-phonon scattering and randomly sampled four-phonon processes, after a fit of force constants to given forces (10 atoms, 990 three-phonon q-points): 6.8 min on 16 vCPUs (AMD EPYC).", "Together these used 12 vCPU-hours."]}}